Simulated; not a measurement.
{"formula": "Ni3Si", "space_group": "Pm-3m", "property": "surface energy and work function", "of": {"face": "(1 0 0)", "terminations": ["NiSi, with 2 Ni at 1.73 Å beneath it as cut", "2 Ni, with NiSi at 1.73 Å beneath it as cut"]}, "method": {"name": "r²SCAN on a slab", "program": "dft", "known_error": "In our r²SCAN tests, work functions were 0.2 eV too low on average and up to 0.7 (37 faces of 16 crystals), and five elements' mean surface energies within 21% of measurement; compounds' are untested."}, "notes": ["The slab has no spin, so any moment that Ni would take up at the face is left out.", "The surface stress is rough: in our test on one face of a metal, it went from 0.8 to 1.9 N/m with the mesh and the thickness.", "The cut breaks 33.3 Ni–Ni (2.45 Å) and 33.3 Ni–Si (2.45 Å) bonds per nm², for the two new faces together.", "The slab's two sides differ, so its energy and stress are their means, and any pair of numbers is in the order of the terminations.", "The slab is bare and stoichiometric. A learned potential (PET-OMat) chose its cut and starting positions, from which r²SCAN relaxed it, with its middle held. A reconstruction may have been missed, and no other thickness was tried."], "caution": "The crystal's structure or ground state is in some doubt; see the notes after the results.", "values": {"mean_surface_energy_J_per_m2": 2.7, "work_function_eV": [4.47, 4.93], "mean_tensile_surface_stress_averaged_over_directions_N_per_m": 1.7, "outer_atoms_move_out_from_slab_middle_A": [{"Ni": 0.07, "Si": -0.13}, {"Ni": -0.1}]}, "structure": {"cell": {"a": 3.464}, "sites": [["Ni", "3c", 0, 0.5, 0.5], ["Si", "1a", 0, 0, 0]], "relaxed_in": "r²SCAN", "starting_structure": "a calculated one from the Materials Project", "slab": {"atoms": 20, "thickness_A": 17.3, "surface_cell": {"a": 3.46, "b": 3.46, "gamma": 90.0}}}, "ground_state": {"method": "r²SCAN", "program": "dft", "energy_above_hull_meV_per_atom": 0, "magnetic_order": "none"}, "notes_on_the_results": {"notes": ["The remaining notes are on the crystal's structure and ground state.", "Learned potentials relaxed some other structures of this formula and put them higher, and DFT didn't calculate them, so one may still be lower."]}, "run_times": {"this_property": ["The learned potential PET-OMat, screening and relaxations of candidate slabs, 3 runs (at most 112 atoms): from 29 s (1 face) to 73 s (8 faces) on 16 vCPUs, summing to 2.3 min.", "r²SCAN relaxation in a fixed cell, 5 runs (cell with vacuum): from 45 s (28 atoms, 64 k-points, 4 steps) to 7.8 min (48 atoms, 48 k-points, 5 steps) on 16 vCPUs (AMD EPYC), summing to 17 min.", "r²SCAN single point, 5 runs (cell with vacuum): from 20 s (28 atoms, 144 k-points) to 4.2 min (48 atoms, 96 k-points) on 16 vCPUs, summing to 8.4 min.", "r²SCAN single point, 4 runs: from 22 s (4 atoms, 4,864 k-points) to 2.6 min (8 atoms, 2,592 k-points) on 4 vCPUs (AMD EPYC), summing to 4.4 min.", "Together these used 7.5 vCPU-hours.", "These runs were for 5 cuts of its faces together."]}}